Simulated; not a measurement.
{"formula": "La9AlGe3S21", "space_group": "R3", "property": "electric field gradients and quadrupole couplings", "method": {"name": "r²SCAN", "program": "dft", "known_error": "In our tests on 74 crystals, 83 quadrupole couplings of various elements lay typically 10% from the measured ones, and within 25% four times in five, though small ones can be far off."}, "notes": ["The gradients are for atoms at rest. Vzz is the tensor's principal value of largest size. A coupling is the size of eQVzz/h, for the isotope's tabulated quadrupole moment Q (Stone, IAEA, INDC(NDS)-0833, 2021). A site's number counts its element's sites in the structure's order.", "The remaining notes are on the crystal's structure and ground state.", "The gap in r²SCAN is typically 20 to 30% too narrow, by our tests."], "caution": "Some of these results are doubtful; see the notes after them.", "structure": {"cell": {"a": 17.906, "c": 17.609}, "sites": [["La", "9b", 0.0298, 0.8331, 0], ["La", "9b", 0.0339, 0.8474, 0.6644], ["La", "9b", 0.037, 0.8365, 0.3262], ["La", "9b", 0.1674, 0.4682, 0.4936], ["La", "9b", 0.1697, 0.4671, 0.165], ["La", "9b", 0.1799, 0.4802, 0.8321], ["Al", "3a", 0, 0, 0.4073], ["Al", "3a", 0, 0, 0.9073], ["Ge", "9b", 0.0003, 0.3302, 0.0242], ["Ge", "9b", 0.0043, 0.6695, 0.5243], ["S", "9b", 0.006, 0.3368, 0.9005], ["S", "9b", 0.0078, 0.6683, 0.4005], ["S", "9b", 0.0141, 0.4555, 0.4067], ["S", "9b", 0.0214, 0.8945, 0.8296], ["S", "9b", 0.022, 0.8966, 0.4819], ["S", "9b", 0.0243, 0.4553, 0.0733], ["S", "9b", 0.0257, 0.8791, 0.1589], ["S", "9b", 0.0258, 0.4602, 0.7409], ["S", "9b", 0.1211, 0.7698, 0.9081], ["S", "9b", 0.124, 0.0186, 0.9825], ["S", "9b", 0.1239, 0.7624, 0.2389], ["S", "9b", 0.1256, 0.7748, 0.574], ["S", "9b", 0.128, 0.0248, 0.3294], ["S", "9b", 0.1475, 0.0259, 0.658]], "relaxed_in": "r²SCAN", "starting_structure": "a guess, made by putting other elements into another crystal's structure, and relaxing or resizing it with learned potentials"}, "values": {"sites": {"La1": {"Vzz_1e21_V_per_m2": -8.48, "asymmetry": 0.87, "isotope": "139La", "quadrupole_coupling_size_MHz": 42.2, "highest_NQR_line_MHz": 8.32}, "La2": {"Vzz_1e21_V_per_m2": 11.7, "asymmetry": 0.41, "isotope": "139La", "quadrupole_coupling_size_MHz": 58.5, "highest_NQR_line_MHz": 12.3}, "La3": {"Vzz_1e21_V_per_m2": 8.68, "asymmetry": 0.92, "isotope": "139La", "quadrupole_coupling_size_MHz": 43.2, "highest_NQR_line_MHz": 8.42}, "La4": {"Vzz_1e21_V_per_m2": -8.78, "asymmetry": 0.75, "isotope": "139La", "quadrupole_coupling_size_MHz": 43.7, "highest_NQR_line_MHz": 8.81}, "La5": {"Vzz_1e21_V_per_m2": 8.46, "asymmetry": 0.79, "isotope": "139La", "quadrupole_coupling_size_MHz": 42.1, "highest_NQR_line_MHz": 8.43}, "La6": {"Vzz_1e21_V_per_m2": 11.7, "asymmetry": 0.5, "isotope": "139La", "quadrupole_coupling_size_MHz": 58.4, "highest_NQR_line_MHz": 12.2}, "Al1": {"Vzz_1e21_V_per_m2": 0.3, "asymmetry": 0.0, "Vzz_axis": "along c", "isotope": "27Al", "quadrupole_coupling_size_MHz": 1.07, "highest_NQR_line_MHz": 0.32}, "Al2": {"Vzz_1e21_V_per_m2": 0.29, "asymmetry": 0.0, "Vzz_axis": "along c", "isotope": "27Al", "quadrupole_coupling_size_MHz": 1.03, "highest_NQR_line_MHz": 0.31}, "Ge1": {"Vzz_1e21_V_per_m2": -2.45, "asymmetry": 0.18, "isotope": "73Ge", "quadrupole_coupling_size_MHz": 11.6, "highest_NQR_line_MHz": 1.93}, "Ge2": {"Vzz_1e21_V_per_m2": -2.35, "asymmetry": 0.29, "isotope": "73Ge", "quadrupole_coupling_size_MHz": 11.2, "highest_NQR_line_MHz": 1.85}, "S1": {"Vzz_1e21_V_per_m2": 13.7, "asymmetry": 0.08, "isotope": "33S", "quadrupole_coupling_size_MHz": 22.9, "highest_NQR_line_MHz": 11.5}, "S2": {"Vzz_1e21_V_per_m2": 13.6, "asymmetry": 0.07, "isotope": "33S", "quadrupole_coupling_size_MHz": 22.9, "highest_NQR_line_MHz": 11.4}, "S3": {"Vzz_1e21_V_per_m2": 14.0, "asymmetry": 0.14, "isotope": "33S", "quadrupole_coupling_size_MHz": 23.5, "highest_NQR_line_MHz": 11.8}, "S4": {"Vzz_1e21_V_per_m2": 4.69, "asymmetry": 0.14, "isotope": "33S", "quadrupole_coupling_size_MHz": 7.87, "highest_NQR_line_MHz": 3.95}, "S5": {"Vzz_1e21_V_per_m2": 4.56, "asymmetry": 0.2, "isotope": "33S", "quadrupole_coupling_size_MHz": 7.65, "highest_NQR_line_MHz": 3.85}, "S6": {"Vzz_1e21_V_per_m2": 13.8, "asymmetry": 0.07, "isotope": "33S", "quadrupole_coupling_size_MHz": 23.1, "highest_NQR_line_MHz": 11.6}, "S7": {"Vzz_1e21_V_per_m2": 2.88, "asymmetry": 0.74, "isotope": "33S", "quadrupole_coupling_size_MHz": 4.84, "highest_NQR_line_MHz": 2.63}, "S8": {"Vzz_1e21_V_per_m2": 13.3, "asymmetry": 0.09, "isotope": "33S", "quadrupole_coupling_size_MHz": 22.3, "highest_NQR_line_MHz": 11.2}, "S9": {"Vzz_1e21_V_per_m2": 14.1, "asymmetry": 0.07, "isotope": "33S", "quadrupole_coupling_size_MHz": 23.6, "highest_NQR_line_MHz": 11.8}, "S10": {"Vzz_1e21_V_per_m2": 4.66, "asymmetry": 0.2, "isotope": "33S", "quadrupole_coupling_size_MHz": 7.82, "highest_NQR_line_MHz": 3.93}, "S11": {"Vzz_1e21_V_per_m2": 13.6, "asymmetry": 0.1, "isotope": "33S", "quadrupole_coupling_size_MHz": 22.8, "highest_NQR_line_MHz": 11.4}, "S12": {"Vzz_1e21_V_per_m2": 13.4, "asymmetry": 0.09, "isotope": "33S", "quadrupole_coupling_size_MHz": 22.5, "highest_NQR_line_MHz": 11.3}, "S13": {"Vzz_1e21_V_per_m2": 4.55, "asymmetry": 0.3, "isotope": "33S", "quadrupole_coupling_size_MHz": 7.64, "highest_NQR_line_MHz": 3.88}, "S14": {"Vzz_1e21_V_per_m2": 2.8, "asymmetry": 0.85, "isotope": "33S", "quadrupole_coupling_size_MHz": 4.7, "highest_NQR_line_MHz": 2.61}}}, "ground_state": {"method": "r²SCAN", "program": "dft", "energy_above_hull_meV_per_atom": 0, "magnetic_order": "none"}, "notes_on_the_results": {"notes": ["By Löwdin's projections, Al1's p orbital along the axis of Vzz holds 0.55 electrons, and the two across it 0.58 each on average; Al2's p orbital along the axis of Vzz holds 0.55 electrons, and the two across it 0.58 each on average. These counts move charge from anions to cations, so they compare only between sites with like neighbours, and to about 0.03 electron. In our tests an imbalance of under 0.2 electron followed the gradient poorly.", "Where the asymmetry is near 1, Vzz's sign and axis say little."]}, "run_times": {"this_property": ["r²SCAN single point with electric field gradients (68 atoms, 54 k-points): 85 s on 16 vCPUs (AMD EPYC).", "r²SCAN single point (68 atoms, 54 k-points): 4.1 min on 16 vCPUs (Intel Xeon).", "Together these used 88 vCPU-minutes."]}}